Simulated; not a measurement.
{"formula": "ThSe3", "space_group": "P2_1/m", "property": "effective masses", "method": {"name": "r²SCAN+rVV10 without spin–orbit coupling or phonons, as the bare bands' conductivity masses, averaged over each edge's carriers at 300 K", "program": "The DFT code and BoltzTraP2 26.3.1", "known_error": "We have no test on the bands of thorium, whose masses depend strongly on the functional."}, "notes": ["The layers lie in the ab plane.", "A carrier's mass is the harmonic mean over directions.", "The distance to the next band is the least at one k-point, among the states within 0.1 eV of the edge.", "In reality an actinide's 5f bands are much changed by spin–orbit coupling and by correlation, which are left out, so the figures for any edge that is made of them are only a rough guide.", "Coordinates of k are in the reciprocal axes of the conventional cell.", "The remaining notes are on the crystal's structure and ground state.", "The gap in r²SCAN+rVV10 is typically 20 to 30% too narrow, by our tests."], "caution": "Some of these results are doubtful; see the notes after them.", "structure": {"cell": {"a": 5.746, "b": 4.239, "c": 9.624, "beta": 97.33}, "sites": [["Th", "2e", 0.2161, 0.25, 0.3412], ["Se", "2e", 0.0355, 0.25, 0.8334], ["Se", "2e", 0.6255, 0.25, 0.8437], ["Se", "2e", 0.736, 0.25, 0.4388]], "relaxed_in": "r²SCAN+rVV10", "starting_structure": "a calculated one from the Materials Project"}, "values": {"electron_mass_mₑ": 0.48, "electron_masses_by_direction_mₑ": {"along a": 0.17, "normal to the ab plane": 3.8, "along b": 6.5}, "electron_mass_within_layers_mₑ": 0.33, "electron_density_of_states_mass_mₑ": 1.3, "effective_density_of_conduction_states_at_300_K_per_cm3": 3.7e+19, "conduction_bottom_at": "zone-boundary point k = (0.5, 0, 0)", "distance_to_the_next_conduction_band_eV": 0.21, "hole_mass_mₑ": 2.6, "hole_masses_by_direction_mₑ": {"at 5° from a": 1.6, "along b": 2.4, "at 5° from the normal to the ab plane": 8.0}, "hole_mass_within_layers_mₑ": 1.9, "hole_density_of_states_mass_mₑ": 6.3, "effective_density_of_valence_states_at_300_K_per_cm3": 4e+20, "valence_top_at": "near k = (0, 0.14, 0)", "distance_to_the_next_valence_band_eV": 0.01}, "ground_state": {"method": "r²SCAN+rVV10", "program": "dft", "energy_above_hull_meV_per_atom": 6, "magnetic_order": "none"}, "notes_on_the_results": {"notes": ["HSE06 puts the valence top at zone-boundary point k = (0.5, 0, 0), so the holes' masses may differ from these."]}, "run_times": {"this_property": ["r²SCAN+rVV10 single point with band energies, 2 runs (8 atoms, 48 k-points): 10 s (bands at 1 k-point) and 17 s (bands at 66 k-points) on 4 vCPUs (AMD EPYC).", "r²SCAN+rVV10 single point with band energies, 5 runs (8 atoms, 48 k-points): from 9 s (bands at 108 k-points) to 13 s (bands at 320 k-points) on 16 vCPUs (AMD EPYC), summing to 59 s.", "BoltzTraP2, band interpolation and Boltzmann transport (8 atoms, 5 bands, 674 irreducible k-points): 32 s on 4 vCPUs (AMD EPYC).", "Together these used 20 vCPU-minutes."]}}